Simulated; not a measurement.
{"formula": "FeNiIr4Ga2", "space_group": "P4/mmm", "property": "Bader charges", "method": {"name": "r²SCAN, with Bader's analysis of the density", "program": "our DFT code", "known_error": "In our tests on over 100 crystals, our DFT code's and VASP's mean charges of an element differed by 0.01 e in the median, and by about 0.3 e at most, in perchlorates, where our DFT code's match a calculation with all the electrons."}, "notes": ["A Bader charge is not an oxidation state: in a salt it's usually smaller, and in an alloy it also counts how the atoms share the space.", "Our own script averages the atoms' charges, and gives any maximum of the density on a bond between two like atoms of a non-metal or metalloid to those atoms.", "Electrons between the atoms, as in an electride, count as an atom's unless the density has a maximum there.", "The values leave out spin–orbit coupling.", "The remaining notes are on the crystal's structure and ground state.", "r²SCAN puts the magnetic metals Cr, Fe and Co too low in energy beside many of their compounds, so one that has been made can seem unstable, most of all where that element is among its competing phases.", "r²SCAN can give a metal moments that are too large, or that the real one lacks, and can choose the wrong order."], "structure": {"cell": {"a": 4.241, "c": 5.978}, "sites": [["Fe", "1a", 0, 0, 0], ["Ni", "1d", 0.5, 0.5, 0.5], ["Ir", "4i", 0, 0.5, 0.251], ["Ga", "1b", 0, 0, 0.5], ["Ga", "1c", 0.5, 0.5, 0]], "relaxed_in": "r²SCAN", "starting_structure": "a calculated one from the Open Quantum Materials Database"}, "values": {"mean_charges_e": {"Fe": 0.9, "Ni": 0.4, "Ir": -0.74, "Ga": 0.84}, "mean_basin_volumes_Å3": {"Fe": 9.1, "Ni": 9.6, "Ir": 17.4, "Ga": 9.7}}, "ground_state": {"method": "r²SCAN", "program": "our DFT code", "energy_above_hull_meV_per_atom": 8, "magnetic_order": "ferromagnetic"}, "run_times": {"this_property": ["Our DFT code, r²SCAN single point with Bader charges (8 atoms, 810 k-points, spin-polarised): 87 s on 4 vCPUs (AMD EPYC)."]}}